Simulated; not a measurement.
{"formula": "Ba7Hf(BO3)6", "space_group": "R-3", "property": "electronic permittivity and Born charges", "method": {"name": "HSE06 perturbation theory, with the ions held, on the structure from r²SCAN", "program": "dft", "known_error": "In our tests of HSE06 on 19 crystals without moments, the electronic permittivity was typically 2% from the measured one, and at worst 35% too low."}, "notes": ["The indices and the reflectance, at normal incidence, hold well below the gap and above the vibrations, and the polarisability is by Clausius and Mossotti's relation. A single permittivity is a mean over directions, and the single index and the reflectance follow from the mean electronic permittivity. The principal indices are listed lowest first, and the birefringence is their spread.", "Tensors have x along a and y in the plane of a and b, and a Born tensor is that of the atom at its site's listed position, with a row for each direction of the field. An element's sites are numbered in the structure's order.", "The structure's stability wasn't tested in HSE06.", "The values leave out spin–orbit coupling.", "The remaining notes are on the crystal's structure and ground state.", "The gap in r²SCAN is typically 20 to 30% too narrow, by our tests."], "values": {"electronic_permittivity": 3.0, "refractive_index": 1.73, "principal_refractive_indices": [1.729, 1.729, 1.739], "birefringence": 0.011, "reflectance_below_the_gap": 0.072, "electronic_polarisability_Å3_per_formula_unit": 46.1, "electronic_permittivity_tensor": [[2.99, 0, 0], [0, 2.99, 0], [0, 0, 3.03]], "born_charges_e": [{"site": "Ba1", "mean": 2.73, "tensor": [[2.55, -0.07, 0], [0.07, 2.55, 0], [0, 0, 3.08]]}, {"site": "Ba2", "mean": 2.67, "tensor": [[2.74, 0.25, 0.22], [0.21, 2.74, 0.09], [0.25, 0.01, 2.55]]}, {"site": "Hf", "mean": 5.03, "tensor": [[5.05, 0, 0], [0, 5.05, 0], [0, 0, 4.97]]}, {"site": "B", "mean": 2.09, "tensor": [[2.46, -0.78, -0.22], [-0.75, 1.25, -1.01], [-0.3, -0.77, 2.56]]}, {"site": "O1", "mean": -1.95, "tensor": [[-2.26, 0.43, -0.24], [0.51, -1.91, 0.36], [-0.26, 0.31, -1.69]]}, {"site": "O2", "mean": -2.13, "tensor": [[-1.63, 0.25, -0.19], [0.25, -2.09, 0.98], [-0.24, 1.05, -2.67]]}, {"site": "O3", "mean": -1.97, "tensor": [[-1.86, -0.14, -0.03], [-0.22, -1.97, -0.3], [-0.14, -0.26, -2.08]]}]}, "structure": {"cell": {"a": 13.14, "c": 9.674}, "sites": [["Ba", "3a", 0, 0, 0], ["Ba", "18f", 0.0392, 0.4669, 0.3082], ["Hf", "3b", 0, 0, 0.5], ["B", "18f", 0.0582, 0.1944, 0.2487], ["O", "18f", 0.0038, 0.2541, 0.2043], ["O", "18f", 0.0373, 0.1483, 0.3847], ["O", "18f", 0.0435, 0.8654, 0.1685]], "relaxed_in": "r²SCAN", "starting_structure": "a guess, made by putting other elements into another crystal's structure, and relaxing or resizing it with learned potentials"}, "ground_state": {"method": "r²SCAN", "program": "dft", "energy_above_hull_meV_per_atom": 0, "magnetic_order": "none"}, "run_times": {"this_property": ["HSE06 single point (32 atoms, 2×2×2 k-mesh): 14 s on 16 vCPUs (AMD EPYC).", "HSE06 DFPT permittivity and Born charges with their ground state (32 atoms, 2×2×2 k-mesh, further k-points of its own for the field's response): 70 s on 16 vCPUs (AMD EPYC).", "Together these used 22 vCPU-minutes."]}}